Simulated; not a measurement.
{"formula": "Co21Ga2B6", "space_group": "Fm-3m", "property": "Bader charges", "method": {"name": "r²SCAN, with Bader's analysis of the density", "program": "our DFT code", "known_error": "In our tests on over 100 crystals, our DFT code's and VASP's mean charges of an element differed by 0.01 e in the median, and by about 0.3 e at most, in perchlorates, where our DFT code's match a calculation with all the electrons."}, "notes": ["Sites are numbered by element in the order of the structure's list, and are given only where an element's atoms differ by 0.05 e or more.", "A Bader charge is not an oxidation state: in a salt it's usually smaller, and in an alloy it also counts how the atoms share the space.", "Our own script averages the atoms' charges, and gives any maximum of the density on a bond between two like atoms of a non-metal or metalloid to those atoms.", "Electrons between the atoms, as in an electride, count as an atom's unless the density has a maximum there.", "The remaining notes are on the crystal's structure and ground state.", "r²SCAN puts the magnetic metals Cr, Fe and Co too low in energy beside many of their compounds, so one that has been made can seem unstable, most of all where that element is among its competing phases.", "r²SCAN can give a metal moments that are too large, or that the real one lacks, and can choose the wrong order."], "structure": {"cell": {"a": 10.395}, "sites": [["Co", "4a", 0, 0, 0], ["Co", "32f", 0.3818, 0.3818, 0.3818], ["Co", "48h", 0, 0.1703, 0.1703], ["Ga", "8c", 0.25, 0.25, 0.25], ["B", "24e", 0.2779, 0, 0]], "relaxed_in": "r²SCAN", "starting_structure": "a calculated one from the Materials Project"}, "values": {"mean_charges_e": {"Co": 0.09, "Ga": 0.5, "B": -0.47}, "charges_of_unlike_sites_e": {"Co1": 0.26, "Co2": 0.02, "Co3": 0.12}, "mean_basin_volumes_Å3": {"Co": 10.2, "Ga": 11.6, "B": 7.3}}, "ground_state": {"method": "r²SCAN", "program": "our DFT code", "energy_above_hull_meV_per_atom": 33, "magnetic_order": "ferromagnetic"}, "run_times": {"this_property": ["Our DFT code, r²SCAN single point with Bader charges (29 atoms, 7×7×7 k-mesh, spin-polarised): 1.8 min on 16 vCPUs (Intel Xeon)."]}}